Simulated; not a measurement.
{"formula": "Ge3SeS2", "space_group": "P2_1/m", "property": "point defect", "of": {"defect": "F on Se's site"}, "method": {"name": "r²SCAN+rVV10 supercell at one k-point, searched from several starting structures in PBEsol, corrected for its size, and set against HSE06's band edges", "program": "VASP 6.6.1, with our DFT code for the band edges and the permittivity, and pydefect 0.10.1 for the correction"}, "notes": ["Charges from +1 to −1 were calculated, in a supercell of 72 atoms whose images lie 11.6 Å apart. There, at one mean-value k-point, away from Γ, VASP relaxed eleven defect structures with PBEsol, and then, with r²SCAN+rVV10, the best at each charge that the defect held. A relaxation stops, often at its first step in the second functional, once it is predicted to gain under 4 meV more in the first or 8 meV in the second, and that gain is counted. One that runs out of steps may have up to 50 meV left. The size correction (after Kumagai and Oba) uses a static permittivity of 18 to 32 by axis.", "Only the nearest neighbours are listed, so longer bonds may be left out."], "caution": "Some of these results are doubtful; see the notes after them.", "values": {"host_band_gap_eV": 0.9, "stable_charges": [1, -1], "transition_levels": [{"charges": "+1/-1", "above_valence_band_eV": 0.52, "below_conduction_band_eV": 0.38}], "formation_energy_with_fermi_level_at_valence_band_top_eV": {"+1": 0.55, "-1": 1.59}, "formation_energy_with_fermi_level_in_mid_gap_eV": 1.0, "growth_for_these_energies": {"favours_the_defect": "most", "chemical_potentials_from_elements_at_0_K_eV": {"F": -3.33, "Se": -0.48}, "in_equilibrium_with": ["the phases into which the crystal would decompose, in its place", "elemental Ge", "solid GeSe from Alexandria", "solid Ge₃F₈ from the Materials Project"]}}, "structure": {"cell": {"a": 5.785, "b": 3.664, "c": 12.435, "beta": 98.87}, "sites": [["Ge", "2e", 0.1215, 0.25, 0.1519], ["Ge", "2e", 0.255, 0.25, 0.4931], ["Ge", "2e", 0.3393, 0.25, 0.8312], ["Se", "2e", 0.5227, 0.25, 0.2841], ["S", "2e", 0.7333, 0.25, 0.9491], ["S", "2e", 0.9478, 0.25, 0.6117]], "relaxed_in": "r²SCAN+rVV10", "starting_structure": "a calculated one from the Alexandria database"}, "ground_state": {"method": "r²SCAN+rVV10", "program": "our DFT code", "energy_above_hull_meV_per_atom": 64, "magnetic_order": "none"}, "notes_on_the_results": {"notes": ["Aligned by the mean electrostatic potential, HSE06's valence-band top lies 0.14 eV below r²SCAN+rVV10's, and its conduction-band bottom 0.19 eV above r²SCAN+rVV10's, whose gap is 0.57 eV with the supercell's settings. Unless it is said below, a deep level stays put while those edges move, so its depth changes by that edge's shift.", "The level (+1/−1) takes more than one electron at once (negative U), and there the charge 0 lies 0.37 eV higher by a hydrogen-like estimate.", "At a charge of +1, it has 2 Ge at 2.06 Å, where Se had 3 Ge at 2.53 to 2.63 Å (of which 1 Ge is now 3.10 Å away), and lies 0.8 Å off the site. At a charge of −1, it has 1 Ge at 1.92 Å, where Se had 3 Ge at 2.53 to 2.63 Å (of which 3 Ge are now 3.09 to 3.36 Å away), and lies 1.2 Å off the site, and one Ge atom has moved 0.7 Å towards the defect's site.", "These energies put the crystal 64 meV per atom above its competing phases of other formulas, so it is taken as level with them, which narrows the chemical potentials' range or fixes them.", "F₂ is taken as no richer than at 1000 K and 1 bar, and all else is at 0 K. No growth is in equilibrium with so unstable a crystal. Its own atoms' chemical potentials are on average 0.06 eV higher than those that are used, and one element's may be many times that, which would shift the formation energies, but not the levels.", "The remaining notes are on the crystal's structure and ground state.", "At its size, the gap in r²SCAN+rVV10 is typically 20 to 40% too narrow, by our tests, and can be under half the real one."], "on_the_method": {"known_error": "Twenty donors' levels were 0.15 eV from measured ones on average, but the seven deeper than 0.1 eV were 0.4 off and the worst 1.4; formation energies were 0.5 eV off for Schottky and Frenkel pairs, nearly all in halides, and a like calculation of neutral oxygen vacancies was 0.8 eV off."}}, "run_times": {"this_property": ["Our DFT code, r²SCAN single point, 2 runs (12 atoms): 9 s (40 k-points) and 20 s (144 k-points) on 4 vCPUs (AMD EPYC).", "Our DFT code, r²SCAN single point with band energies (12 atoms, 100 k-points, bands at 148 k-points): 15 s on 16 vCPUs (AMD EPYC).", "Our DFT code, r²SCAN single point with band energies, 2 runs (12 atoms, 100 k-points): 17 s (bands at 22 k-points) and 17 s (bands at 30 k-points) on 4 vCPUs (AMD EPYC).", "Our DFT code, HSE06 single point with band energies (12 atoms, 70 k-points, bands at 6 k-points): 3.4 min on 16 vCPUs (AMD EPYC).", "Our DFT code, r²SCAN single point with band energies (12 atoms, 70 k-points, bands at 4 k-points): 19 s on 4 vCPUs (AMD EPYC).", "Our DFT code, r²SCAN DFPT Γ-point phonons, permittivity and Born charges with their ground state (12 atoms, 100 k-points, further k-points of its own for the field's response): 1.7 min on 16 vCPUs (AMD EPYC).", "pydefect, finite-size charge corrections, 10 runs: 2 to 3 s each on 4 vCPUs (AMD EPYC), summing to 26 s.", "Its runs, timed or not, include those on the perfect crystal, and any on an element, but not those behind its hull of competing phases."]}}